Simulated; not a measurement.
{"formula": "C12H12Cl4N2O4", "space_group": "C2/c", "property": "Bader charges", "method": {"name": "r²SCAN+rVV10, with Bader's analysis of the density", "program": "our DFT code", "known_error": "In our tests on over 100 crystals, our DFT code's and VASP's mean charges of an element differed by 0.01 e in the median, and by about 0.3 e at most, in perchlorates, where our DFT code's match a calculation with all the electrons."}, "notes": ["Sites are numbered by element in the order of the structure's list, and are given only where an element's atoms differ by 0.05 e or more.", "A Bader charge is not an oxidation state: in a salt it's usually smaller, and in an alloy it also counts how the atoms share the space.", "Our own script averages the atoms' charges, and gives any maximum of the density on a bond between two like atoms of a non-metal or metalloid to those atoms.", "The remaining notes are on the crystal's structure and ground state.", "In a crystal of molecules, the gap in r²SCAN+rVV10 was typically 35 to 45% narrower than by G₀W₀ in our tests."], "values": {"mean_charges_e": {"C": 0.61, "H": 0.07, "O": -1.2, "N": -1.27, "Cl": -0.2}, "charges_of_unlike_sites_e": {"C1": 0.14, "C2": 0.13, "C3": 0.41, "C4": 2.14, "C5": 0.36, "C6": 0.44, "H1": 0.1, "H2": 0.08, "H3": 0.07, "H4": 0.05, "H5": 0.07, "H6": 0.07, "O1": -1.27, "O2": -1.13}, "mean_basin_volumes_Å3": {"C": 7.4, "H": 5.9, "O": 15.6, "N": 10.7, "Cl": 28.4}}, "structure": {"cell": {"a": 22.035, "b": 5.672, "c": 12.281, "beta": 111.19}, "sites": [["C", "8f", 0.0319, 0.057, 0.244], ["C", "8f", 0.0479, 0.0765, 0.6688], ["C", "8f", 0.1127, 0.0851, 0.6552], ["C", "8f", 0.1759, 0.4513, 0.6768], ["C", "8f", 0.1835, 0.2591, 0.8493], ["C", "8f", 0.2293, 0.4728, 0.8757], ["H", "8f", 0.1058, 0.1167, 0.5639], ["H", "8f", 0.138, 0.0829, 0.1828], ["H", "8f", 0.148, 0.2711, 0.8923], ["H", "8f", 0.2105, 0.0935, 0.8737], ["H", "8f", 0.218, 0.3977, 0.4309], ["H", "8f", 0.2197, 0.0793, 0.0865], ["O", "8f", 0.1626, 0.5004, 0.5743], ["O", "8f", 0.2189, 0.419, 0.2636], ["N", "8f", 0.1524, 0.2738, 0.7234], ["Cl", "8f", 0.0095, 0.2715, 0.9178], ["Cl", "8f", 0.0875, 0.2504, 0.3379]], "relaxed_in": "r²SCAN+rVV10", "starting_structure": "a measured one from the Crystallography Open Database"}, "ground_state": {"method": "r²SCAN+rVV10", "program": "our DFT code", "energy_above_hull_meV_per_atom": 303, "magnetic_order": "none"}, "notes_on_the_results": {"notes": ["The remaining notes are on the crystal's structure and ground state.", "Its volume ends 6% smaller than in the measured structure from which it began. The calculation leaves out thermal and zero-point expansion."]}, "run_times": {"this_property": ["Our DFT code, r²SCAN+rVV10 single point with Bader charges (68 atoms, 60 k-points): 52 s on 16 vCPUs (Intel Xeon)."]}}